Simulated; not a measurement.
{"formula": "Li2ScNpSe4", "space_group": "P2/m", "property": "electric field gradients and quadrupole couplings", "method": {"name": "r²SCAN", "program": "dft", "known_error": "In our tests on 74 crystals, none a known magnet or with a U, 83 quadrupole couplings lay typically 10% from the measured ones, but small ones can be far off, and in four salts with nearly degenerate d orbitals Fe's Mössbauer splittings were mostly 1.6 to 3 times too large."}, "notes": ["The gradients are for atoms at rest. Vzz is the tensor's principal value of largest size. A coupling is the size of eQVzz/h, for the isotope's tabulated quadrupole moment Q (Stone, IAEA, INDC(NDS)-0833, 2021). A site's number counts its element's sites in the structure's order.", "Spin–orbit coupling is left out, which can move the gradients at and beside Np. In our tests it moved some heavy elements' by next to nothing, and Bi's in Bi₂Se₃ by over half.", "The gradients are those of the magnetic state, whose order, uneven filling of the orbitals or slight distortion can give a site a gradient or an asymmetry that the structure's symmetry forbids. Where it makes a site's atoms differ, the largest is given. An NQR line leaves out the hyperfine field of that order, which would split it.", "The remaining notes are on the crystal's structure and ground state.", "A partly filled 5f shell has several states in r²SCAN, and a calculation can end in one that is up to 0.1 eV per atom above the lowest, with another gap and another ranking of the magnetic orders.", "The ground state's moments on neptunium are the spins alone, without the orbital moments that spin–orbit coupling brings. The real moments on neptunium, and their order, may be quite different, or they may vanish.", "r²SCAN puts the filled 5f levels of neptunium too high and the empty ones too low, so the real gap may be much wider than r²SCAN's.", "With spin–orbit coupling a gap in r²SCAN is usually too narrow, so it needn't be nearer the real one than the gap without.", "r²SCAN can choose the wrong magnetic order, or give one to a crystal that really has none."], "caution": "The crystal's structure or ground state is in some doubt; see the notes after the results.", "values": {"sites": {"Li1": {"Vzz_1e21_V_per_m2": 0.01, "asymmetry": 0.03, "isotope": "7Li", "quadrupole_coupling_size_MHz": 0.0097, "highest_NQR_line_MHz": 0.0049}, "Li2": {"Vzz_1e21_V_per_m2": 0.018, "asymmetry": 0.13, "isotope": "7Li", "quadrupole_coupling_size_MHz": 0.017, "highest_NQR_line_MHz": 0.008}, "Sc": {"Vzz_1e21_V_per_m2": -0.68, "asymmetry": 0.67, "Vzz_axis": "towards a neighbouring Se", "isotope": "45Sc", "quadrupole_coupling_size_MHz": 3.64, "highest_NQR_line_MHz": 0.743}, "Np": {"Vzz_1e21_V_per_m2": null}, "Se1": {"Vzz_1e21_V_per_m2": -6.39, "asymmetry": 0.46}, "Se2": {"Vzz_1e21_V_per_m2": 5.29, "asymmetry": 0.49}}}, "structure": {"cell": {"a": 6.868, "b": 4.02, "c": 6.979, "beta": 109.71}, "sites": [["Li", "1a", 0, 0, 0], ["Li", "1f", 0, 0.5, 0.5], ["Sc", "1e", 0.5, 0.5, 0], ["Np", "1g", 0.5, 0, 0.5], ["Se", "2m", 0.2553, 0, 0.7672], ["Se", "2n", 0.2466, 0.5, 0.231]], "relaxed_in": "r²SCAN", "starting_structure": "a calculated one from the Alexandria database"}, "ground_state": {"method": "r²SCAN", "program": "dft", "energy_above_hull_meV_per_atom": 28, "magnetic_order": "ferromagnetic", "kind_of_order_is_decided_in_this_method": false}, "notes_on_the_results": {"notes": ["In 10²¹ V/m², Vzz comes out as +6.71 (asymmetry 0.34) at Np. That isn't given as a value, since the f shell may be partly filled, and this calculation can't be relied on for which of its orbitals are filled.", "The remaining notes are on the crystal's structure and ground state.", "The magnetic order is undecided, since the lowest states are too close to rank with confidence.", "The gap depends on the order: in r²SCAN and on the same k-points, another state, with opposed spins and no net moment, has a gap that is 0.15 eV wider."]}, "run_times": {"this_property": ["r²SCAN single point with electric field gradients (8 atoms, 240 k-points, spin-polarised): 37 s on 16 vCPUs (Intel Xeon)."]}}